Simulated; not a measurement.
{"material": "Pt3Tl2", "space_group": "P6_3/mmc (194)", "method": "Plane-wave PAW DFT in our DFT code, on a perfect, fully ordered crystal, which may really be disordered, or stable only at another pressure or temperature. The main method, r²SCAN, relaxed it at 0 K within its space group, and searched its primitive cell for a lower electronic or magnetic state. Its Fermi surface is in r²SCAN, PBEsol, LAK (the meta-GGA of Lebeda, Aschebrock and Kümmel), HSE06 and r²SCAN with spin–orbit coupling, all from that structure and any moments, with no further search. Spin–orbit coupling is left out unless it's named. The interpolated bands were cut into sheets at a row of energies, for a thermal mean at 295 K, and Chambers's formula was summed over the electrons' semiclassical orbits on them, without magnetic breakdown. Except in any section on phonons, the scattering isn't calculated. Every state is assumed to have either the same mean free path λ or the same relaxation time, whose size then cancels from the weak-field Hall coefficient. In r²SCAN with spin–orbit coupling the sheets are the program's coarser ones, since the run with the usual ones failed. The Hall tensors for assumed scattering in r²SCAN with spin–orbit coupling, at 295 K, and any bands' parts of them, come instead from further runs, in which our own code summed the weak-field limit of Chambers's formula over the sheets' triangles, with no orbits. Those sheets were cut at the usual accuracy.", "definitions": "The Hall tensor R is that of E = (R B) × J, and is negative for electrons. Its mean is a third of its trace. The Hall density is 1/|eR|, from that mean, and counts the carriers only for a single round pocket. ρλ is the resistivity times an equal path, and its mean is that of the mean conductivity. The Hall mobility is the size of the mean R over the mean resistivity, so in an anisotropic metal it mixes directions. It's left out where the anisotropy is extreme, or puts it above the mobility for every choice of axes. The ballistic conductance is per area of the named plane. x lies along a, y in the plane of a and b, and z at right angles to both.", "tests": "Our tests, as shares of a Hall tensor's largest component (or of 0.5e-10 m³/C, if that is more), for assumed scattering: in the main method, finer meshes and sheets moved about 4,000 metals' tensors at 0 K by a median 0.3%, about one in 100 by over 10%, and the worst by 56%. Our own sum over the triangles stands in for the orbits where the usual sheets failed, where ρλ differs over tenfold between directions, or where the tensors at 0 and 295 K lie very far apart. In PBEsol, VASP with BoltzTraP2 repeated 131 cells of up to 8 atoms within a median 2.5% for equal paths and 5% for equal times, though a tenth were over about 20% off, and the worst 73%. The finer settings moved the mean transverse magnetoresistance at 100 T nm by a median 0.3% of itself and up to 20%, where it's over 0.001%. HSE06's k-mesh is twice as coarse as the others', and neither it nor the phonons' meshes were tested.", "lab_check": "Our Hall coefficients missed their lab check, which was fixed beforehand for equal paths. In 15 nonmagnetic compounds at room temperature, two of them silicides and none an aluminide, the main method's differed from the measured ones by a median 59%, with one sign wrong, and 5 of 14 elements' signs were wrong too. For equal times the compounds' differed by 57%, with no sign wrong. With the phonons' own scattering they differed by 39%, with no sign wrong, in the 14 that gave a value. Most of the measurements are of films or were read off figures, and three doubtful ones were left out. Other studies of three of our worst misses, which we looked for only afterwards, differ from those used by up to tenfold and lie nearer to ours, so these figures may overstate our errors up to twofold.", "doubts": ["Some of these results are doubtful; see the notes after them."], "with_the_phonons'_scattering": "Its phonons weren't calculated, so its stability is unchecked too.", "Hall_coefficient_at_295_K_for_assumed_scattering_1e-10_m3_C": {"r²SCAN": {"equal_mean_free_paths": {"field along a": -26.2, "field along c": 48.7, "mean": -1.2}, "equal_relaxation_times": {"field along a": -14.2, "field along c": 66.4, "mean": 12.6}}, "PBEsol": {"equal_mean_free_paths": {"field along a": -34.3, "field along c": 48.1, "mean": -6.8}, "equal_relaxation_times": {"field along a": -19.4, "field along c": 69.1, "mean": 10.1}}, "LAK": {"equal_mean_free_paths": {"field along a": -11.8, "field along c": 49.2, "mean": 8.53}, "equal_relaxation_times": {"field along a": -3.84, "field along c": 58.4, "mean": 16.9}}, "HSE06": {"equal_mean_free_paths": {"field along a": -34.8, "field along c": 74.5, "mean": 1.65}, "equal_relaxation_times": {"field along a": -24.0, "field along c": 88.6, "mean": 13.5}}, "r²SCAN with spin–orbit coupling": {"equal_mean_free_paths": {"field along a": -31.1, "field along c": 33.0, "mean": -9.74}, "equal_relaxation_times": {"field along a": -55.8, "field along c": 28.3, "mean": -27.7}}}, "its_mean_for_equal_paths": {"sign": "The methods disagree on its sign.", "range_across_methods_1e-10_m3_C": 18.3, "as_percent_of_their_mean_size": 330.0, "equal_times_give_the_opposite_sign_in": ["r²SCAN", "PBEsol"]}, "from_that_mean": {"LAK": {"sign": "as of holes", "Hall_density_1e22_per_cm3": 0.732, "Hall_density_per_atom": 0.144, "Hall_mobility_for_each_nm_of_path_cm2_V_s": 1.27}, "r²SCAN with spin–orbit coupling": {"sign": "as of electrons", "Hall_density_1e22_per_cm3": 0.641, "Hall_density_per_atom": 0.126, "Hall_mobility_for_each_nm_of_path_cm2_V_s": 0.946}}, "by_band_in_r²SCAN_for_equal_paths": {"about": "The bands near the Fermi level, upwards in energy, but for those with next to no part. Two that a screw axis sticks together on a face of the zone count as one.", "bands": [{"percent_of_the_conductivity": 0.0, "part_of_the_mean_Hall_coefficient_1e-10_m3_C": 0.073}, {"percent_of_the_conductivity": 12.7, "part_of_the_mean_Hall_coefficient_1e-10_m3_C": 13.2}, {"percent_of_the_conductivity": 34.9, "part_of_the_mean_Hall_coefficient_1e-10_m3_C": 27.0}, {"percent_of_the_conductivity": 52.4, "part_of_the_mean_Hall_coefficient_1e-10_m3_C": -41.4}]}, "magnetoresistance": {"about": "The rise of the resistivity in a field, in % and to no finer than 0.001, for equal paths. It depends only on the field times the path. A mean is over fields and currents along x, y and z. These values have no lab check.", "transverse_mean": {"r²SCAN": {"100 T nm": 2.6, "1000 T nm": 87.0}, "PBEsol": {"100 T nm": 2.6, "1000 T nm": 87.0}, "LAK": {"100 T nm": 2.8, "1000 T nm": 91.0}, "HSE06": {"100 T nm": 2.5, "1000 T nm": 94.0}, "r²SCAN with spin–orbit coupling": {"100 T nm": 4.5, "1000 T nm": 110.0}}, "longitudinal_mean": {"r²SCAN": {"100 T nm": 0.6, "1000 T nm": 11.0}, "PBEsol": {"100 T nm": 0.68, "1000 T nm": 12.0}, "LAK": {"100 T nm": 0.65, "1000 T nm": 11.0}, "HSE06": {"100 T nm": 0.49, "1000 T nm": 8.5}, "r²SCAN with spin–orbit coupling": {"100 T nm": 1.2, "1000 T nm": 11.0}}, "in_r²SCAN_at_100_T_nm": {"field along x": {"current along x": 0.63, "current along y": 2.1, "current along z": 2.8}, "field along y": {"current along x": 2.1, "current along y": 0.67, "current along z": 2.8}, "field along z": {"current along x": 2.7, "current along y": 2.7, "current along z": 0.5}}}, "Fermi_surface": {"r²SCAN": {"rho_lambda_1e-16_ohm_m2": {"along a": 74.1, "along c": 84.2, "mean": 77.2}, "mean_speed_1e5_m_s": 5.71, "ballistic_conductance_1e15_S_m2": {"(0001)": 0.0808, "(10-10)": 0.0929, "(11-20)": 0.0951, "(10-11)": 0.0984}}, "PBEsol": {"rho_lambda_1e-16_ohm_m2": {"along a": 77.5, "along c": 87.5, "mean": 80.6}, "mean_speed_1e5_m_s": 5.24, "ballistic_conductance_1e15_S_m2": {"(0001)": 0.0779, "(10-10)": 0.0889, "(11-20)": 0.091, "(10-11)": 0.0943}}, "LAK": {"rho_lambda_1e-16_ohm_m2": {"along a": 64.3, "along c": 74.3, "mean": 67.3}, "mean_speed_1e5_m_s": 5.9, "ballistic_conductance_1e15_S_m2": {"(0001)": 0.0923, "(10-10)": 0.107, "(11-20)": 0.11, "(10-11)": 0.113}}, "HSE06": {"rho_lambda_1e-16_ohm_m2": {"along a": 90.0, "along c": 101.0, "mean": 93.5}, "mean_speed_1e5_m_s": 6.6, "ballistic_conductance_1e15_S_m2": {"(0001)": 0.0664, "(10-10)": 0.0763, "(11-20)": 0.0781, "(10-11)": 0.0814}}, "r²SCAN with spin–orbit coupling": {"rho_lambda_1e-16_ohm_m2": {"along a": 102.0, "along c": 104.0, "mean": 103.0}, "mean_speed_1e5_m_s": 4.28, "ballistic_conductance_1e15_S_m2": {"(0001)": 0.0632, "(10-10)": 0.0676, "(11-20)": 0.0694, "(10-11)": 0.0731}}}, "at_0_K": {"Hall_coefficient_1e-10_m3_C": {"r²SCAN": {"equal_mean_free_paths": {"field along a": -24.4, "field along c": 58.4, "mean": 3.18}, "equal_relaxation_times": {"field along a": -18.3, "field along c": 71.7, "mean": 11.7}}, "PBEsol": {"equal_mean_free_paths": {"field along a": -36.3, "field along c": 58.1, "mean": -4.87}, "equal_relaxation_times": {"field along a": -25.3, "field along c": 75.4, "mean": 8.27}}, "LAK": {"equal_mean_free_paths": {"field along a": -9.1, "field along c": 59.2, "mean": 13.7}, "equal_relaxation_times": {"field along a": -5.74, "field along c": 63.9, "mean": 17.5}}, "HSE06": {"equal_mean_free_paths": {"field along a": -42.8, "field along c": 76.7, "mean": -2.97}, "equal_relaxation_times": {"field along a": -27.9, "field along c": 93.3, "mean": 12.5}}, "r²SCAN with spin–orbit coupling": {"equal_mean_free_paths": {"field along a": -36.2, "field along c": 36.0, "mean": -12.1}, "equal_relaxation_times": {"field along a": -69.3, "field along c": 27.1, "mean": -37.2}}}, "largest_change_of_a_component_with_finer_meshes_and_sheets_in_r²SCAN": {"equal_mean_free_paths": {"1e-10_m3_C": 0.064, "percent_of_the_largest_component": 0.1}, "equal_relaxation_times": {"1e-10_m3_C": 0.048, "percent_of_the_largest_component": 0.1}}}, "copper_calculated_likewise": {"Hall_coefficient_at_295_K_1e-10_m3_C": {"with_the_phonons'_scattering": {"r²SCAN": -0.399, "PBEsol": -0.389, "RPBE": -0.477}, "equal_mean_free_paths": {"r²SCAN": -0.357, "PBEsol": -0.358, "LAK": -0.35, "HSE06": -0.375}, "equal_relaxation_times": {"r²SCAN": -0.452, "PBEsol": -0.453, "LAK": -0.444, "HSE06": -0.472}}, "transverse_magnetoresistance_at_100_T_nm_percent": {"r²SCAN": 0.027, "PBEsol": 0.027, "LAK": 0.027, "HSE06": 0.028}}, "structure_in_r²SCAN": {"conventional_cell": {"lengths_A": [5.6878, 5.6878, 14.0308], "angles_deg": [90.0, 90.0, 120.0]}, "primitive_vectors_A": [[5.6878, 0.0, 0.0], [-2.8439, 4.9258, 0.0], [0.0, 0.0, 14.0308]], "fractional_sites": [["Pt", 0.166, 0.332, 0.0867], ["Pt", 0.668, 0.834, 0.0867], ["Pt", 0.166, 0.834, 0.0867], ["Pt", 0.834, 0.668, 0.5867], ["Pt", 0.332, 0.166, 0.5867], ["Pt", 0.834, 0.166, 0.5867], ["Pt", 0.332, 0.166, 0.9133], ["Pt", 0.834, 0.668, 0.9133], ["Pt", 0.834, 0.166, 0.9133], ["Pt", 0.668, 0.834, 0.4133], ["Pt", 0.166, 0.332, 0.4133], ["Pt", 0.166, 0.834, 0.4133], ["Tl", 0.0, 0.0, 0.25], ["Tl", 0.0, 0.0, 0.75], ["Tl", 0.3333, 0.6667, 0.25], ["Tl", 0.6667, 0.3333, 0.75], ["Tl", 0.3333, 0.6667, 0.5919], ["Tl", 0.6667, 0.3333, 0.0919], ["Tl", 0.6667, 0.3333, 0.4081], ["Tl", 0.3333, 0.6667, 0.9081]]}, "notes_on_the_results": {"doubts": ["The mean Hall coefficient's sign depends on the scattering: r²SCAN's for equal paths is the opposite of that for equal times, and so may be wrong.", "In r²SCAN its bands' parts of the mean Hall coefficient for equal paths nearly cancel, so unequal scattering could change even its sign."]}, "run_times": ["r²SCAN relaxation of the crystal, with a search for lower electronic states, in our DFT code (20 atoms): 325 s on 32 vCPUs (AMD EPYC 9755).", "r²SCAN Fermi sheets at 295 K, with their orbits in a magnetic field, in our DFT code (20 atoms): 373 s on 16 vCPUs (Intel Xeon).", "r²SCAN Fermi sheets at 0 K, with their orbits in a magnetic field, in our DFT code, 2 runs (20 atoms): 38 to 177 s each on 16 vCPUs (Intel Xeon).", "PBEsol Fermi sheets at 295 K, with their orbits in a magnetic field, in our DFT code (20 atoms): 668 s on 16 vCPUs (Intel Xeon).", "PBEsol Fermi sheets at 0 K, with their orbits in a magnetic field, in our DFT code (20 atoms): 47 s on 16 vCPUs (AMD EPYC 9755).", "LAK Fermi sheets at 295 K, with their orbits in a magnetic field, in our DFT code (20 atoms): 491 s on 16 vCPUs (Intel Xeon).", "LAK Fermi sheets at 0 K, with their orbits in a magnetic field, in our DFT code (20 atoms): 65 s on 16 vCPUs (Intel Xeon).", "HSE06 Fermi sheets at 295 K, with their orbits in a magnetic field, in our DFT code (20 atoms): 447 s on 16 vCPUs (Intel Xeon).", "HSE06 Fermi sheets at 0 K, with their orbits in a magnetic field, in our DFT code (20 atoms): 192 s on 16 vCPUs (Intel Xeon).", "r²SCAN with spin–orbit coupling Fermi sheets at 295 K, with their orbits in a magnetic field, in our DFT code, in which at least one calculation stopped for want of memory: 1,464 s on 16 vCPUs (Intel Xeon).", "r²SCAN with spin–orbit coupling Fermi sheets at 295 K, with their orbits in a magnetic field, in our DFT code (20 atoms): 249 s on 16 vCPUs (Intel Xeon).", "r²SCAN with spin–orbit coupling Fermi sheets at 0 K, with their orbits in a magnetic field, in our DFT code (20 atoms): 296 s on 16 vCPUs (Intel Xeon).", "r²SCAN with spin–orbit coupling Fermi sheets at 295 K, for the sum over their triangles, in our DFT code (20 atoms): 324 s on 16 vCPUs (AMD EPYC).", "r²SCAN with spin–orbit coupling Fermi sheets at 295 K, for the sum over their triangles, in our DFT code, in which at least one calculation stopped for want of memory: 932 s on 16 vCPUs (Intel Xeon).", "r²SCAN with spin–orbit coupling Fermi sheets at 295 K, for the sum over their triangles, in our DFT code (20 atoms): 1,360 s on 32 vCPUs (Intel Xeon)."]}